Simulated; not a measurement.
{"formula": "Ta4VW5", "space_group": "P4/mmm", "property": "electric field gradients and quadrupole couplings", "method": {"name": "r²SCAN", "program": "dft", "known_error": "In our tests on 74 crystals, 83 quadrupole couplings of various elements lay typically 10% from the measured ones, and within 25% four times in five, though small ones can be far off."}, "notes": ["The gradients are for atoms at rest. Vzz is the tensor's principal value of largest size. A coupling is the size of eQVzz/h, for the isotope's tabulated quadrupole moment Q (Stone, IAEA, INDC(NDS)-0833, 2021). A site's number counts its element's sites in the structure's order.", "Spin–orbit coupling is left out, which can move the gradients at and beside Ta and W. In our tests it moved some heavy elements' by next to nothing, and Bi's in Bi₂Se₃ by over half.", "We haven't compared a gradient at W1, W2 and W3 with measurement, so the known error doesn't cover it."], "structure": {"cell": {"a": 3.197, "c": 16.006}, "sites": [["Ta", "2g", 0, 0, 0.1953], ["Ta", "2g", 0, 0, 0.3983], ["V", "1a", 0, 0, 0], ["W", "1d", 0.5, 0.5, 0.5], ["W", "2h", 0.5, 0.5, 0.0929], ["W", "2h", 0.5, 0.5, 0.2963]], "relaxed_in": "r²SCAN", "starting_structure": "a calculated one from the Alexandria database"}, "values": {"sites": {"Ta1": {"Vzz_1e21_V_per_m2": 0.38, "asymmetry": 0.0, "isotope": "181Ta", "quadrupole_coupling_size_MHz": 28.8, "highest_NQR_line_MHz": 6.17}, "Ta2": {"Vzz_1e21_V_per_m2": 0.59, "asymmetry": 0.0, "isotope": "181Ta", "quadrupole_coupling_size_MHz": 45.5, "highest_NQR_line_MHz": 9.75}, "V": {"Vzz_1e21_V_per_m2": -0.63, "asymmetry": 0.0, "Vzz_axis": "along c", "isotope": "51V", "quadrupole_coupling_size_MHz": 0.798, "highest_NQR_line_MHz": 0.171}, "W1": {"Vzz_1e21_V_per_m2": 2.69, "asymmetry": 0.0}, "W2": {"Vzz_1e21_V_per_m2": -2.32, "asymmetry": 0.0}, "W3": {"Vzz_1e21_V_per_m2": 3.16, "asymmetry": 0.0}}}, "ground_state": {"method": "r²SCAN", "program": "dft", "energy_above_hull_meV_per_atom": 50, "magnetic_order": "none"}, "notes_on_the_results": {"notes": ["By Löwdin's projections, V's d orbitals hold 3.93 electrons, and dxy + dx²−y² − (dxz + dyz)/2 − dz² is −0.02, with z along the axis of Vzz. These counts move charge from anions to cations, so they compare only between sites with like neighbours, and to about 0.03 electron. A positive imbalance makes Vzz more positive, but uneven p orbitals, which aren't counted, often outweigh it.", "At Ta1, Ta2, W1, W2 and W3, a coarser mesh of k-points may change the gradient by up to a quarter, or by 0.04 × 10²¹ V/m² where it is small."]}, "run_times": {"this_property": ["r²SCAN single point with electric field gradients (10 atoms, 2,592 k-points): 14 s on 16 vCPUs (AMD EPYC).", "r²SCAN single point with electric field gradients (10 atoms, 1,176 k-points): 32 s on 4 vCPUs (AMD EPYC).", "r²SCAN single point (10 atoms, 512 k-points): 23 s on 4 vCPUs (AMD EPYC).", "Together these used 7.4 vCPU-minutes."]}}